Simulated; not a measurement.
{"formula": "Sc4OsCd3", "space_group": "P4/mmm", "property": "relaxed structure and formation energy", "method": {"name": "r²SCAN", "program": "dft", "known_error": "On alloys and other crystals with few anions or none in our tests, it missed measured formation enthalpies by 0.05 eV per atom and volumes by 1.5% on average. Its competing phases and elements may have used any of our builds. Put on one zero, their energies agreed within 0.13 meV per atom in nine of ten, but about one magnetic run in fifty ended in another state."}, "notes": ["A learned potential took the relaxation's first steps, and DFT finished it. No distortion of lower symmetry was looked for, except any that an order of spins or orbitals brings, so the crystal may be unstable against one.", "The values with spin–orbit coupling rest on a further run, with no atom moved. All the others leave it out.", "The hull is built from a list of measured and predicted phases of these elements, in the same method. Most of those were relaxed by a learned potential and then loosely by DFT, which in a few left the potential's cell as it was.", "In our tests the cohesive energies of 22 transition metals missed by 0.4 eV per atom on average, and a compound carries its elements' errors in proportion.", "The states at the Fermi level are averaged over about 0.1 eV.", "A label such as Sc1 counts that element's sites, in the structure's order.", "The formation energy is relative to hcp Sc (ferromagnetic in r²SCAN, unlike the real metal; the moments lower that metal by about 40 meV per Sc atom), hcp Os and hcp Cd.", "Our list of phases has no other structure of this formula, so none was compared."], "values": {"formation_energy_eV_per_atom": -0.398, "energy_above_hull_meV_per_atom": 8, "cohesive_energy_eV_per_atom": 3.83, "band_gap_eV": 0.0, "states_at_fermi_level_per_eV_per_atom": 0.69, "unenhanced_sommerfeld_coefficient_mJ_per_K2_per_mol_of_atoms": 1.63, "density_g_per_cm3": 7.18, "volume_Å3_per_atom": 20.45, "magnetic_order": "none", "formation_energy_with_spin_orbit_eV_per_atom": -0.395, "band_gap_with_spin_orbit_eV": 0.0, "states_at_fermi_level_with_spin_orbit_per_eV_per_atom": 0.67, "dimensions_of_bonding": 3, "is_polar": false, "nearest_neighbours_Å": {"Sc–Os": 2.78, "Sc–Cd": 3.05}, "neighbours": {"Sc1": "4 Os at 2.78 Å, 5 Sc (1 at 3.02 and 4 at 3.30 Å) and 4 Cd at 3.09 Å", "Sc2": "8 Cd (4 at 3.05 and 4 at 3.08 Å) and 4 Sc at 3.30 Å [cuboctahedron]", "Os": "8 Sc at 2.78 Å [cube]", "Cd1": "8 Sc at 3.08 Å and 4 Cd at 3.30 Å [cuboctahedron]", "Cd2": "8 Sc (4 at 3.05 and 4 at 3.09 Å) and 4 Cd at 3.30 Å"}, "shortest_distances_of_other_pairs_Å": {"Os–Os": 3.3, "Os–Cd": 3.54}, "lowest_mixture_of_other_formulas": [{"formula": "ScCd", "space_group": "Pm-3m", "share_of_atoms": 0.5, "formation_energy_eV_per_atom": -0.325, "structure_is_from": "the Materials Project"}, {"formula": "Sc2OsCd", "space_group": "P4/mmm", "share_of_atoms": 0.5, "formation_energy_eV_per_atom": -0.486, "structure_is_from": "Alexandria"}], "energy_above_that_mixture_meV_per_atom": 8}, "structure": {"cell": {"a": 3.3, "c": 15.024}, "sites": [["Sc", "2g", 0, 0, 0.1004], ["Sc", "2g", 0, 0, 0.3666], ["Os", "1c", 0.5, 0.5, 0], ["Cd", "1d", 0.5, 0.5, 0.5], ["Cd", "2h", 0.5, 0.5, 0.2357]], "relaxed_in": "r²SCAN", "before_relaxation": {"source": "a calculated one from the Alexandria database", "space_group": "P4/mmm", "cell": {"a": 3.289, "c": 15.342}, "sites": [["Sc", "2g", 0, 0, 0.0996], ["Sc", "2g", 0, 0, 0.3663], ["Os", "1c", 0.5, 0.5, 0], ["Cd", "1d", 0.5, 0.5, 0.5], ["Cd", "2h", 0.5, 0.5, 0.2359]]}}, "notes_on_the_results": {"notes": ["The relaxed crystal is itself among the listed phases, one from Alexandria.", "No lower state came from starting with parallel or opposed spins."]}, "run_times": {"relaxation_and_ground_state": ["The learned potential PET-MAD, first guess at the structure, which DFT may not use (8 atoms): 12 s on 4 vCPUs (AMD EPYC).", "r²SCAN single point, 10 runs: from 5 s (8 atoms, 256 k-points, light settings) to 17 s (16 atoms, 128 k-points, spin-polarised, light settings) on 4 vCPUs (AMD EPYC), summing to 1.7 min.", "r²SCAN single point (16 atoms, 128 k-points, spin-polarised, light settings): 9 s on 16 vCPUs (AMD EPYC).", "r²SCAN relaxation (8 atoms, 256 k-points, 6 steps): 11 s on 4 vCPUs (AMD EPYC).", "r²SCAN single point with band energies (8 atoms, 288 k-points, bands at 141 k-points): 11 s on 4 vCPUs (AMD EPYC).", "r²SCAN single point with density of states (8 atoms, 144 k-points, 1,152-point k-mesh for the density of states): 9 s on 4 vCPUs (AMD EPYC).", "r²SCAN+SOC single point with density of states (8 atoms, 144 k-points, 1,152-point k-mesh for the density of states): 13 s on 16 vCPUs (AMD EPYC).", "Together these used 16 vCPU-minutes."]}}